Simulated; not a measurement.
{"material": "amorphous SiO₂/largely crystalline HfO₂ with an oxide layer of 75% Ta and 25% Mg", "family": "dipole layers between amorphous silica and largely crystalline hafnia", "design": {"dopant": "Mg", "codopant": "Ta", "share": 75}, "added_cations_1e14_per_cm2": {"Mg": 1.81, "Ta": 5.44}, "method": "Learned potentials made this structure. NEP89 quenched the two films, and PET-MAD relaxed them, and then, with every mass set to 25 u, melted the middle of the stack at 5000 K, held it at 3200 K for 4.5 ps, cooled it to 1400 K in 9 ps and then to 100 K, and relaxed it. r²SCAN at 500 eV (PAW, Γ point, dipole correction) then relaxed it for up to 12 steps, towards 0.12 eV/Å. Atoms tagged 0 stayed where the potentials put them, and those tagged 2 moved as one body. The undoped stacks' and crystalline oxides' values were calculated beforehand in the DFT code, with the same PAW files. A threshold shift is the vacuum step of a blank, which is the same stack with a layer of HfO₂, less this stack's.", "check_against_measurements": "This method missed its check: for six elements, differences between mean shifts were 0.32 V off, where 0.25 was allowed and predicting no change gives 0.44. That supports a large change's direction, and not its size. The other quantities are unchecked.", "limits": "There is no silicon channel, gate metal or fixed charge, and the layer was put at the interface by hand. The potentials have no explicit long-range electrostatics. PET-MAD's energies favour large dipoles more than r²SCAN's do, so it probably exaggerates differences between layers. The slab's free faces can set its gap. The melt's height is fixed by an assumed volume for each oxide, which the added thickness mostly repeats.", "note": "This is one small glass. Its step scatters from glass to glass by 0.6 to 1.2 V, depending on the layer, so only the mean of many is a prediction. A state's shares are as the DFT code divides it among the atoms, and another division would give other shares.", "zero_of_the_shifts": "The blank only adds HfO₂ to HfO₂, which should shift nothing, yet its vacuum step lies 0.26 ± 0.05 V from that of the stack with no layer, for an unknown cause. So the zero of these shifts is unsure by about that much, and those from the blank were mostly more negative than the measured ones. This layer's mean shift is negative from the blank and positive from the stack with no layer, so the calculation doesn't show which way it moves a threshold.", "threshold_shift_of_all_cells_V": {"mean": -0.148, "standard_error": 0.067, "cells": 127, "mean_from_the_stack_with_no_layer": 0.116}, "r2SCAN": {"vacuum_step_hafnia_less_silica_eV": -1.202, "slab_gap_eV": 4.299, "highest_filled_state_shares": {"O": 0.95, "Si": 0.0, "Hf": 0.03, "Ta": 0.01, "Mg": 0.0}, "lowest_empty_state_shares": {"O": 0.36, "Si": 0.0, "Hf": 0.02, "Ta": 0.62, "Mg": 0.0}, "threshold_shift_V": -0.149, "largest_force_left_eV_per_angstrom": 0.262, "dopants": {"Mg": {"effective_coordination_number": 5.11, "oxygen_bond_angstrom": 2.079, "share_of_its_oxygens_on_Si": 0.0, "share_of_its_oxygens_on_Hf": 0.64}, "Ta": {"effective_coordination_number": 4.36, "oxygen_bond_angstrom": 1.901, "share_of_its_oxygens_on_Si": 0.09, "share_of_its_oxygens_on_Hf": 0.52}}, "Si_O_Si_bridges": 47, "oxygens_on_one_Si": 2, "O_O_bonds": 0}, "structure_from_the_learned_potentials": {"cell_angstrom": [10.5, 10.5, 29.0], "elements": "O O O O Si O O Si O Si O Si O O O O O Si Si O O Si Si Si O Si O O O Si O O O Si Si O O O Si O Si O O Si O Si O O Si O O O O O Si O O O O O O Si O Si Si O O O Si O O Si O O Hf O O O O O Hf O Hf Hf O O O Hf Hf O Hf Hf O O Hf Hf O O O O O O O O O Hf O O Hf Hf O O O O O O O Hf O O O Hf Hf Hf O Hf Hf O O O Hf O O O Hf O O O Hf O Hf O Hf O Ta O O O O O Mg O O O O Ta O O O O O Ta Mg Ta O O Ta Ta O", "tags": "1110101011001110101010100111111101010000011100000000000110011100111100011122121222121121222221111111221212212122121121211121112222122112211121221111111111111111111111111", "positions_angstrom": [[4.576, 3.841, 16.727], [7.732, 8.365, 9.575], [9.748, 2.322, 11.988], [5.884, 2.443, 5.482], [0.603, 1.573, 11.462], [0.564, 1.267, 5.397], [4.031, 9.147, 16.64], [8.22, 1.629, 8.282], [8.629, 5.968, 9.387], [2.774, 5.966, 10.164], [4.979, 0.571, 7.248], [3.121, 4.092, 7.665], [6.442, 9.536, 11.621], [0.303, 9.024, 9.8], [0.852, 7.885, 12.144], [8.508, 2.124, 5.242], [8.994, 9.044, 11.763], [9.2, 8.319, 5.859], [1.479, 8.303, 8.968], [8.0, 7.351, 5.253], [5.721, 0.885, 9.847], [5.835, 0.018, 8.5], [7.606, 8.454, 11.19], [1.862, 1.843, 8.759], [3.276, 1.653, 5.613], [4.204, 8.012, 8.969], [8.441, 2.07, 9.787], [3.182, 4.786, 9.148], [10.015, 5.684, 11.486], [0.74, 6.271, 12.343], [7.907, 4.172, 11.32], [1.538, 6.76, 9.485], [7.012, 6.582, 7.53], [8.488, 5.658, 10.98], [3.934, 6.487, 6.152], [2.928, 8.974, 9.28], [9.583, 1.3, 7.479], [5.411, 6.386, 5.458], [4.66, 1.943, 6.432], [0.157, 7.94, 5.21], [6.974, 6.236, 5.929], [0.59, 0.026, 11.933], [3.163, 1.938, 9.788], [8.284, 2.581, 11.3], [1.915, 0.639, 7.668], [9.534, 1.0, 5.875], [1.792, 3.168, 7.797], [2.84, 7.321, 5.293], [8.152, 7.243, 8.49], [7.395, 0.229, 8.094], [2.162, 9.77, 5.407], [4.149, 7.168, 7.594], [7.429, 4.682, 5.611], [3.195, 5.057, 6.377], [1.643, 8.293, 5.79], [4.121, 3.634, 11.805], [4.12, 6.923, 10.205], [9.048, 9.944, 5.608], [7.467, 2.858, 7.524], [7.548, 6.859, 11.643], [2.182, 5.627, 11.692], [5.964, 0.614, 11.424], [4.41, 3.12, 7.521], [1.981, 0.748, 6.022], [3.465, 2.186, 11.39], [0.648, 1.696, 9.83], [5.449, 8.993, 8.812], [1.981, 2.164, 12.084], [7.337, 3.072, 5.916], [9.196, 7.953, 7.462], [1.437, 8.235, 7.387], [0.067, 9.102, 11.419], [8.168, 5.156, 15.506], [0.557, 8.596, 20.143], [2.291, 0.476, 23.362], [0.539, 6.875, 23.786], [6.497, 5.38, 17.711], [2.295, 9.723, 21.778], [7.652, 3.295, 20.118], [5.792, 9.73, 21.774], [9.29, 0.477, 23.36], [5.792, 7.203, 21.975], [9.309, 9.917, 19.676], [5.791, 0.48, 23.359], [0.529, 5.832, 19.914], [7.558, 8.539, 20.108], [5.791, 1.953, 21.969], [3.984, 2.206, 17.992], [7.542, 8.317, 22.258], [7.542, 4.434, 23.731], [5.791, 5.729, 23.363], [0.543, 3.062, 22.26], [4.043, 4.434, 23.735], [0.615, 3.318, 20.112], [7.632, 7.196, 18.416], [0.533, 2.076, 18.504], [5.75, 8.114, 18.348], [5.816, 2.736, 18.63], [4.224, 5.849, 19.47], [3.937, 3.379, 20.091], [0.542, 4.432, 23.731], [9.292, 7.198, 21.965], [0.539, 0.636, 19.909], [7.545, 6.877, 23.785], [2.201, 6.01, 18.025], [7.542, 3.067, 22.257], [2.292, 7.195, 21.972], [7.564, 0.546, 19.861], [4.04, 8.315, 22.262], [9.282, 4.691, 19.669], [7.542, 9.684, 23.733], [0.54, 9.682, 23.729], [9.299, 5.941, 17.993], [2.292, 1.945, 21.97], [3.94, 8.611, 20.075], [9.345, 3.211, 18.252], [4.039, 6.875, 23.79], [5.824, 4.547, 19.641], [9.293, 1.948, 21.97], [2.143, 0.731, 17.972], [4.189, 0.556, 19.358], [2.349, 4.728, 19.66], [4.041, 3.066, 22.26], [3.806, 7.428, 18.134], [0.293, 7.214, 16.329], [2.321, 9.951, 19.679], [2.291, 5.726, 23.364], [5.791, 4.481, 21.776], [4.041, 1.625, 23.786], [4.043, 9.684, 23.735], [7.666, 1.975, 18.412], [7.54, 1.627, 23.784], [9.289, 9.726, 21.775], [2.091, 8.603, 18.153], [5.822, 9.799, 19.574], [9.292, 4.475, 21.774], [0.541, 1.624, 23.789], [7.524, 5.814, 19.946], [0.467, 7.249, 18.414], [9.291, 8.488, 18.292], [9.291, 5.728, 23.357], [5.678, 4.537, 14.291], [0.542, 8.312, 22.257], [2.294, 4.474, 21.779], [10.038, 5.68, 15.614], [7.922, 10.414, 15.209], [7.111, 1.656, 11.962], [9.411, 0.754, 17.886], [3.884, 6.653, 16.164], [4.015, 6.782, 13.405], [9.502, 0.639, 15.908], [4.494, 1.042, 12.007], [7.261, 2.694, 16.426], [2.247, 3.315, 18.086], [6.436, 0.13, 17.636], [4.119, 4.86, 13.32], [3.744, 1.35, 16.053], [2.878, 4.36, 14.451], [7.483, 7.925, 16.429], [5.553, 8.941, 14.549], [0.596, 4.359, 16.194], [6.64, 9.49, 16.071], [2.658, 4.705, 16.416], [6.444, 4.303, 16.109], [2.521, 9.234, 14.587], [0.372, 5.902, 13.86], [2.512, 0.012, 16.126], [3.943, 8.044, 14.869], [0.867, 0.738, 15.662]]}, "structure_after_r2SCAN": {"cell_angstrom": [10.5, 10.5, 29.0], "elements": "O O O O Si O O Si O Si O Si O O O O O Si Si O O Si Si Si O Si O O O Si O O O Si Si O O O Si O Si O O Si O Si O O Si O O O O O Si O O O O O O Si O Si Si O O O Si O O Si O O Hf O O O O O Hf O Hf Hf O O O Hf Hf O Hf Hf O O Hf Hf O O O O O O O O O Hf O O Hf Hf O O O O O O O Hf O O O Hf Hf Hf O Hf Hf O O O Hf O O O Hf O O O Hf O Hf O Hf O Ta O O O O O Mg O O O O Ta O O O O O Ta Mg Ta O O Ta Ta O", "tags": "1110101011001110101010100111111101010000011100000000000110011100111100011122121222121121222221111111221212212122121121211121112222122112211121221111111111111111111111111", "positions_angstrom": [[5.61, 3.33, 16.659], [7.75, 8.356, 9.586], [9.784, 2.306, 11.98], [5.884, 2.443, 5.482], [0.658, 1.585, 11.463], [0.564, 1.267, 5.397], [5.524, 8.472, 16.456], [8.22, 1.629, 8.282], [8.668, 5.971, 9.38], [2.855, 5.969, 10.137], [4.979, 0.571, 7.248], [3.121, 4.092, 7.665], [6.502, 9.512, 11.619], [0.339, 9.028, 9.787], [0.918, 7.877, 12.107], [8.508, 2.124, 5.242], [9.056, 9.064, 11.75], [9.2, 8.319, 5.859], [1.52, 8.312, 8.965], [8.0, 7.351, 5.253], [5.748, 0.878, 9.851], [5.835, 0.018, 8.5], [7.678, 8.438, 11.205], [1.862, 1.843, 8.759], [3.276, 1.653, 5.613], [4.233, 8.019, 8.96], [8.448, 2.06, 9.788], [3.238, 4.77, 9.137], [10.093, 5.664, 11.498], [0.889, 6.251, 12.26], [7.95, 4.172, 11.322], [1.621, 6.768, 9.447], [7.012, 6.582, 7.53], [8.576, 5.653, 10.979], [3.934, 6.487, 6.152], [2.966, 8.991, 9.269], [9.583, 1.3, 7.479], [5.411, 6.386, 5.458], [4.66, 1.943, 6.432], [0.157, 7.94, 5.21], [6.974, 6.236, 5.929], [0.674, 0.033, 11.911], [3.194, 1.839, 9.735], [8.32, 2.568, 11.305], [1.915, 0.639, 7.668], [9.534, 1.0, 5.875], [1.792, 3.168, 7.797], [2.84, 7.321, 5.293], [8.152, 7.243, 8.49], [7.395, 0.229, 8.094], [2.162, 9.77, 5.407], [4.149, 7.168, 7.594], [7.429, 4.682, 5.611], [3.195, 5.057, 6.377], [1.643, 8.293, 5.79], [4.438, 3.407, 11.605], [4.195, 6.93, 10.178], [9.048, 9.944, 5.608], [7.467, 2.858, 7.524], [7.645, 6.845, 11.652], [2.266, 5.612, 11.611], [5.997, 0.567, 11.42], [4.41, 3.12, 7.521], [1.981, 0.748, 6.022], [3.537, 2.068, 11.324], [0.659, 1.722, 9.831], [5.482, 8.987, 8.787], [2.064, 2.191, 12.029], [7.337, 3.072, 5.916], [9.196, 7.953, 7.462], [1.437, 8.235, 7.387], [0.131, 9.11, 11.413], [9.122, 4.66, 15.446], [1.774, 8.067, 19.923], [3.448, -0.061, 23.207], [1.696, 6.338, 23.631], [7.592, 4.817, 17.634], [3.452, 9.186, 21.623], [8.812, 2.754, 19.93], [6.949, 9.193, 21.619], [10.447, -0.059, 23.205], [6.949, 6.666, 21.82], [10.441, 9.468, 19.575], [6.948, -0.057, 23.204], [1.654, 5.325, 19.734], [8.774, 8.027, 19.992], [6.948, 1.416, 21.814], [5.057, 1.715, 17.847], [8.7, 7.78, 22.103], [8.699, 3.898, 23.576], [6.948, 5.193, 23.208], [1.7, 2.526, 22.105], [5.2, 3.897, 23.58], [1.724, 2.801, 19.97], [8.755, 6.664, 18.375], [1.647, 1.532, 18.381], [6.934, 7.555, 18.361], [6.942, 2.119, 18.503], [5.361, 5.286, 19.293], [5.047, 2.847, 19.917], [1.698, 3.896, 23.576], [10.449, 6.661, 21.81], [1.682, 0.124, 19.848], [8.702, 6.34, 23.63], [3.331, 5.657, 17.905], [8.699, 2.53, 22.102], [3.448, 6.659, 21.817], [8.698, 0.056, 19.733], [5.197, 7.778, 22.107], [10.432, 4.133, 19.506], [8.699, 9.148, 23.578], [1.697, 9.145, 23.574], [10.468, 5.501, 17.831], [3.449, 1.409, 21.815], [4.992, 8.035, 19.897], [10.487, 2.717, 18.028], [5.196, 6.339, 23.635], [6.966, 3.936, 19.468], [10.45, 1.412, 21.816], [3.316, 0.353, 17.976], [5.36, -0.002, 19.261], [3.483, 4.241, 19.507], [5.198, 2.529, 22.105], [5.037, 6.92, 18.009], [1.19, 7.109, 16.206], [3.492, 9.504, 19.562], [3.448, 5.189, 23.208], [6.948, 3.944, 21.621], [5.198, 1.089, 23.631], [5.2, 9.147, 23.58], [8.822, 1.421, 18.15], [8.697, 1.09, 23.629], [10.446, 9.189, 21.62], [3.345, 8.294, 17.8], [7.017, 9.335, 19.442], [10.449, 3.938, 21.619], [1.698, 1.087, 23.634], [8.704, 5.265, 19.829], [1.638, 6.796, 18.274], [10.415, 8.086, 18.114], [10.448, 5.192, 23.202], [6.709, 3.855, 14.148], [1.699, 7.775, 22.102], [3.451, 3.938, 21.624], [10.899, 5.45, 15.632], [9.22, 9.579, 15.267], [7.106, 1.666, 11.957], [10.578, 0.197, 17.828], [5.065, 6.034, 16.011], [5.052, 6.132, 13.2], [10.854, -1.35, 16.291], [4.491, 0.879, 11.991], [8.252, 2.148, 16.259], [3.288, 2.912, 17.902], [7.65, -0.473, 17.52], [5.123, 4.242, 13.208], [4.872, 0.632, 16.083], [3.913, 3.794, 14.381], [8.572, 7.229, 16.372], [6.862, 8.21, 14.3], [1.703, 4.288, 15.963], [7.759, 8.822, 15.963], [3.729, 4.274, 16.297], [7.477, 3.762, 15.975], [3.829, 8.583, 14.539], [0.742, 5.849, 13.794], [3.72, -0.821, 16.226], [5.222, 7.376, 14.668], [2.006, -0.421, 15.836]]}, "run_times": ["melt and quench of 2 cells with the learned potential PET-MAD, 64 runs (169 atoms): 2,224 to 4,476 s each on 4 vCPUs (AMD EPYC, Intel Xeon).", "r²SCAN relaxation, 128 runs (169 atoms): 119 to 1,225 s each on 16 vCPUs (AMD EPYC, Intel Xeon).", "HSE06 single point, 4 runs (169 atoms): 440 to 830 s each on 16 vCPUs (AMD EPYC, Intel Xeon)."]}